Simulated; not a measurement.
{"series": "Ir(Me-amd)(CO)2* → Ir(CO)2* + Me-amd* (Me-amd is N,N'-dimethylacetamidinate, C4H9N2), on the clean faces of conductors", "what_changes": "the face", "about": "These values are gathered from the members' own records, and the series may have further members that aren't given here. A pair of members is compared in the methods that have both. The methods disagree on it if two put it in opposite orders, each by more than any stated margin, and it's otherwise too close to tell if one is within that margin. Signs are counted likewise. A percentage is null where the mean size is within the margin. Agreement between methods doesn't show that they're right.", "quantities": [{"quantity": "the reaction's energy, in eV", "methods_and_checks": ["Plane-wave PAW DFT. rev-vdW-DF2 made the structures and vibrations, from starts that learned potentials proposed, and r²SCAN+rVV10, optB88-vdW and RPBE are single points on those structures. optB88-vdW is close kin to rev-vdW-DF2, so their agreement shows little, and RPBE has no dispersion, so it binds large fragments too weakly. A star marks what is adsorbed. Each fragment is alone in its cell on a clean face, where a film that grows is crowded and rough. Energies are electronic, with no zero-point energy unless they say so. Against 9 binding energies of H, O and small molecules on Ru, Rh and Ir, derived from measurements, the mean absolute error was 0.33 eV (29% of the mean size) in rev-vdW-DF2, 0.49 (43%) in r²SCAN+rVV10, 0.33 (29%) in optB88-vdW and 0.29 (25%) in RPBE. In rev-vdW-DF2, all of them were too strong. RPBE's error is mostly that of NH₃ and two alkanes, which it binds too weakly or not at all. In rev-vdW-DF2, 7 differences between them of over 0.2 eV (0.61 on average) were 25% off, and 100% had the right sign. So rev-vdW-DF2 missed our pass mark (0.2 eV and 25%, with differences under 50% off and 85% right in sign). Trends between faces are barely tested. No measured case had a halogen, a precursor or a large ligand, or was on Mo or a compound. In all 26 whole reactions that were checked against tabulated enthalpies (of metal halides, carbonyls and RuO₄), all four methods put the way from the gaseous precursor to the film too far uphill, by a mean 1.6 to 1.9 eV a molecule (47% to 57% of the mean size). Their spread doesn't show this error, and how it's shared among the steps is unknown."], "members": [{"member": "Ir(111)", "rev-vdW-DF2": -0.12, "r²SCAN+rVV10": -0.17, "optB88-vdW": -0.16, "RPBE": -0.07}, {"member": "IrAl(110)", "rev-vdW-DF2": -0.37, "r²SCAN+rVV10": -0.43, "optB88-vdW": -0.33, "RPBE": -0.66}, {"member": "IrSi(011)", "rev-vdW-DF2": -0.89, "r²SCAN+rVV10": -0.98, "optB88-vdW": -0.94, "RPBE": -1.31}], "agreement": {"margin": 0.05, "all methods but RPBE": {"on_each_member's_sign": {"agree": 3, "disagree": 0}, "on_each_pair's_order": {"agree": 3, "disagree": 0}}, "all methods": {"on_each_member's_sign": {"agree": 3, "disagree": 0}, "on_each_pair's_order": {"agree": 3, "disagree": 0}}, "r²SCAN+rVV10 against rev-vdW-DF2": {"on_each_member's_sign": {"agree": 3, "disagree": 0}, "on_each_pair's_order": {"agree": 3, "disagree": 0}, "mean_difference": -0.0667, "mean_absolute_difference_as_percent_of_the_mean_size": 14.5, "mean_absolute_difference_in_changes_between_members_as_percent_of_their_mean_size": 5.2}, "optB88-vdW against rev-vdW-DF2": {"on_each_member's_sign": {"agree": 3, "disagree": 0}, "on_each_pair's_order": {"agree": 3, "disagree": 0}, "mean_difference": -0.0167, "mean_absolute_difference_as_percent_of_the_mean_size": 9.4, "mean_absolute_difference_in_changes_between_members_as_percent_of_their_mean_size": 11.7}, "RPBE against rev-vdW-DF2": {"on_each_member's_sign": {"agree": 3, "disagree": 0}, "on_each_pair's_order": {"agree": 3, "disagree": 0}, "mean_difference": -0.22, "mean_absolute_difference_as_percent_of_the_mean_size": 55.1, "mean_absolute_difference_in_changes_between_members_as_percent_of_their_mean_size": 61.0}}}, {"quantity": "the barrier, as the rise from the reactants to the highest of them, the top and the products, in eV", "methods_and_checks": ["Plane-wave PAW DFT. rev-vdW-DF2 made the structures and vibrations, from starts that learned potentials proposed, and r²SCAN+rVV10, optB88-vdW and RPBE are single points on those structures. optB88-vdW is close kin to rev-vdW-DF2, so their agreement shows little, and RPBE has no dispersion, so it binds large fragments too weakly. A star marks what is adsorbed. Each fragment is alone in its cell on a clean face, where a film that grows is crowded and rough. Energies are electronic, with no zero-point energy unless they say so. Against 15 barriers of small molecules on Ru, Rh, Ir and NiAl, derived from measurements (three are those of functionals that match molecular beams, one of them RPBE), the mean absolute error was 0.41 eV (46% of the mean size) in rev-vdW-DF2, 0.50 (55%) in r²SCAN+rVV10, 0.35 (39%) in optB88-vdW and 0.16 (18%) in RPBE. On average rev-vdW-DF2 put the 7 from the gas 0.56 eV (77%) too low, the 5 splittings on the surface 0.29 eV (31%) too low and the 3 recombinations 0.28 eV (22%) too high. In rev-vdW-DF2, 29 differences between them of over 0.2 eV (0.87 on average) were 58% off, and 86% had the right sign. So rev-vdW-DF2 missed our pass mark (0.2 eV and 25%, with differences under 50% off and 85% right in sign). RPBE met it. Trends between faces are barely tested. No measured case had a halogen, a precursor or a large ligand, or was on Mo or a silicide. In all 26 whole reactions that were checked against tabulated enthalpies (of metal halides, carbonyls and RuO₄), all four methods put the way from the gaseous precursor to the film too far uphill, by a mean 1.6 to 1.9 eV a molecule (47% to 57% of the mean size). Their spread doesn't show this error, and how it's shared among the steps is unknown."], "members": [{"member": "Ir(111)", "rev-vdW-DF2": 0.31, "r²SCAN+rVV10": 0.24, "optB88-vdW": 0.33, "RPBE": 0.81}, {"member": "IrAl(110)", "rev-vdW-DF2": 0.19, "r²SCAN+rVV10": 0.18, "optB88-vdW": 0.25, "RPBE": 0.18}, {"member": "IrSi(011)", "rev-vdW-DF2": 0.22, "r²SCAN+rVV10": 0.24, "optB88-vdW": 0.22, "RPBE": 0.25}], "agreement": {"margin": 0.05, "all methods but RPBE": {"on_each_member's_sign": {"agree": 3, "disagree": 0}, "on_each_pair's_order": {"agree": 1, "disagree": 0, "too_close_to_tell": 2}}, "all methods": {"on_each_member's_sign": {"agree": 3, "disagree": 0}, "on_each_pair's_order": {"agree": 1, "disagree": 0, "too_close_to_tell": 2}}, "r²SCAN+rVV10 against rev-vdW-DF2": {"on_each_member's_sign": {"agree": 3, "disagree": 0}, "on_each_pair's_order": {"agree": 1, "disagree": 0, "too_close_to_tell": 2}, "mean_difference": -0.02, "mean_absolute_difference_as_percent_of_the_mean_size": 13.9, "mean_absolute_difference_in_changes_between_members_as_percent_of_their_mean_size": 75.0}, "optB88-vdW against rev-vdW-DF2": {"on_each_member's_sign": {"agree": 3, "disagree": 0}, "on_each_pair's_order": {"agree": 2, "disagree": 0, "too_close_to_tell": 1}, "mean_difference": 0.0267, "mean_absolute_difference_as_percent_of_the_mean_size": 11.1, "mean_absolute_difference_in_changes_between_members_as_percent_of_their_mean_size": 50.0}, "RPBE against rev-vdW-DF2": {"on_each_member's_sign": {"agree": 3, "disagree": 0}, "on_each_pair's_order": {"agree": 2, "disagree": 0, "too_close_to_tell": 1}, "mean_difference": 0.173, "mean_absolute_difference_as_percent_of_the_mean_size": 75.0, "mean_absolute_difference_in_changes_between_members_as_percent_of_their_mean_size": 425.0}}}]}